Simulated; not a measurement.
{"formula": "La2TiPt4Si3", "space_group": "P-4m2", "property": "electric field gradients and quadrupole couplings", "method": {"name": "r²SCAN", "program": "dft", "known_error": "These runs use's own PAW data, which differ from the ground state's."}, "notes": ["The gradients are for atoms at rest. Vzz is the tensor's principal value of largest size. A coupling is the size of eQVzz/h, for the isotope's tabulated quadrupole moment Q (Stone, IAEA, INDC(NDS)-0833, 2021). A site's number counts its element's sites in the structure's order.", "Spin–orbit coupling is left out, which can move the gradients at and beside Pt. In our tests it moved some heavy elements' by next to nothing, and Bi's in Bi₂Se₃ by over half."], "caution": "Some of these results are doubtful; see the notes after them.", "structure": {"cell": {"a": 4.319, "c": 10.025}, "sites": [["La", "2g", 0, 0.5, 0.2517], ["Ti", "1a", 0, 0, 0], ["Pt", "1c", 0.5, 0.5, 0.5], ["Pt", "1d", 0, 0, 0.5], ["Pt", "2g", 0, 0.5, 0.8665], ["Si", "1b", 0.5, 0.5, 0], ["Si", "2g", 0, 0.5, 0.6254]], "relaxed_in": "r²SCAN", "starting_structure": "a calculated one from the Alexandria database"}, "values": {"sites": {"La": {"Vzz_1e21_V_per_m2": 8.66, "asymmetry": 0.2, "isotope": "139La", "quadrupole_coupling_size_MHz": 43.1, "highest_NQR_line_MHz": 9.21}, "Ti": {"Vzz_1e21_V_per_m2": 2.67, "asymmetry": 0.0, "isotope": "49Ti", "quadrupole_coupling_size_MHz": 15.9, "highest_NQR_line_MHz": 3.41}, "Pt1": {"Vzz_1e21_V_per_m2": 4.53, "asymmetry": 0.0, "Vzz_axis": "along c"}, "Pt2": {"Vzz_1e21_V_per_m2": 2.46, "asymmetry": 0.0, "Vzz_axis": "along c"}, "Pt3": {"Vzz_1e21_V_per_m2": 19.7, "asymmetry": 0.97, "Vzz_axis": "at right angles to c"}, "Si1": {"Vzz_1e21_V_per_m2": 0.3, "asymmetry": 0.0}, "Si2": {"Vzz_1e21_V_per_m2": -1.03, "asymmetry": 0.33}}}, "ground_state": {"method": "r²SCAN", "program": "dft", "energy_above_hull_meV_per_atom": 28, "magnetic_order": "none"}, "notes_on_the_results": {"notes": ["At Pt2, a coarser mesh of k-points changes the gradient by 9%.", "By Löwdin's projections in the DFT code, Pt1's d orbitals hold 8.99 electrons, and dxy + dx²−y² − (dxz + dyz)/2 − dz² is −0.01, with z along the axis of Vzz; Pt2's d orbitals hold 8.99 electrons, and dxy + dx²−y² − (dxz + dyz)/2 − dz² is −0.03, with z along the axis of Vzz; Pt3's d orbitals hold 8.88 electrons, and dxy + dx²−y² − (dxz + dyz)/2 − dz² is +0.02, with z along the axis of Vzz. These counts move charge from anions to cations, so they compare only between sites with like neighbours, and to about 0.03 electron. A positive imbalance makes Vzz more positive, but uneven p orbitals, which aren't counted, often outweigh it.", "The gradient at Pt1, Pt2 and Pt3 is what is left of large parts that cancel.", "At La, Ti, Si1 and Si2, a coarser mesh of k-points may change the gradient by up to a quarter, or by 0.04 × 10²¹ V/m² where it is small.", "We haven't compared a gradient at Pt1, Pt2 and Pt3 with measurement, so the known error doesn't cover it.", "Where the asymmetry is near 1, Vzz's sign and axis say little."]}, "run_times": {"this_property": ["r²SCAN single point with electric field gradients (10 atoms, 2,250 k-points): 3.6 min on 4 vCPUs (Intel Xeon).", "r²SCAN single point with electric field gradients on a coarser k-mesh as a check (10 atoms, 968 k-points): 1.7 min on 4 vCPUs (Intel Xeon).", "r²SCAN single point (10 atoms, 486 k-points): 56 s on 4 vCPUs (AMD EPYC).", "Together these used 25 vCPU-minutes."]}}